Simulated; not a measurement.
{"formula": "Sr3GeO5", "space_group": "P4/ncc", "property": "point defect", "of": {"defect": "Cl on O's site", "site": ["O", "4c", 0.25, 0.25, 0.2079]}, "method": {"name": "HSE06 supercell at one k-point, with the atoms held where r²SCAN left them after a search in PBEsol, and corrected for its size", "program": "VASP 6.6.1, with our DFT code for the band gap and the permittivities, and pydefect 0.10.1 for the correction"}, "notes": ["Charges from +1 to −1 were calculated, in a supercell of 72 atoms whose images lie 10.0 Å apart. There, at one mean-value k-point, away from Γ, VASP relaxed twelve defect structures with PBEsol, and then, with r²SCAN, the best at each charge that the defect held. A relaxation stops, often at its first step in the second functional, once it is predicted to gain under 4 meV more in the first or 8 meV in the second, and that gain is counted. One that runs out of steps may have up to 50 meV left. The size correction (after Kumagai and Oba) uses a static permittivity of 11.0 to 14.0 by axis. Of two sites it is on the one that is lowest at a charge of +1, by 2.71 eV in PBEsol. Its other charges were started only there, and on another site its levels may differ.", "Only the nearest neighbours are listed, so longer bonds may be left out.", "The remaining notes are on the crystal's structure and ground state.", "The gap in r²SCAN is typically 20 to 30% too narrow, by our tests."], "caution": "Some of these results are doubtful; see the notes after them.", "values": {"host_band_gap_eV": 4.62, "stable_charges": null, "transition_levels": [{"charges": "+1/-1", "above_valence_band_eV": null, "below_conduction_band_eV": null}]}, "structure": {"origin_choice": 2, "cell": {"a": 7.073, "c": 11.117}, "sites": [["Sr", "4c", 0.25, 0.25, -0.0114], ["Sr", "8f", 0.0559, 0.9441, 0.25], ["Ge", "4b", 0.75, 0.25, 0], ["O", "4c", 0.25, 0.25, 0.2079], ["O", "16g", 0.163, 0.5755, 0.4023]], "relaxed_in": "r²SCAN", "starting_structure": "a calculated one from the Materials Project"}, "ground_state": {"method": "r²SCAN", "program": "our DFT code", "energy_above_hull_meV_per_atom": 6, "magnetic_order": "none"}, "notes_on_the_results": {"notes": ["VASP then ran HSE06 on three of the defect's structures and on the perfect cell, with the atoms held. Those are the states that were stable in r²SCAN or might become so, and the hybrid hasn't tested any other charge. The valence-band top is the perfect cell's highest level, moved by r²SCAN's step from its k-point to the true top, and the gap of 4.6 eV is HSE06's by our DFT code.", "As the Fermi level rises through the gap, the defect's charge seems to go from +1 to −1. (+1/−1) isn't settled: at a charge of 0, the study in r²SCAN, with self-interaction taken out, traps its electron, and the hybrid binds it less than that study does, and by under 0.6 eV if at all, on a structure from that study. Whatever that state's energy, the charges +1 and −1 cross 4.17 eV above the valence-band top and 0.45 eV below the conduction-band bottom, so the donor level is at least that deep. The charge of −1 may not be stable at all, since the state at a charge of 0 may lie lower.", "Counting from the valence-band top, the study from r²SCAN's energies, in the same gap, has (+1/0) at 3.94 eV; (0/−1) unsettled at 4.29 eV. That study's energy at a charge of 0 isn't plain r²SCAN's, whose self-interaction tends to spread a carrier. The trapped electron's energy is taken from its orbital, as calculated in the same structure without that carrier. Not all of that study's levels are settled.", "At a charge of +1, it has 6 Sr at 2.83 to 3.29 Å and 8 O at 3.24 to 3.37 Å, where O had 6 Sr at 2.44 to 3.12 Å and 8 O at 3.22 to 3.40 Å. At a charge of −1, it has 6 Sr at 2.86 to 3.30 Å and 7 O at 3.18 to 3.41 Å, where O had 6 Sr at 2.44 to 3.12 Å and 7 O at 3.22 to 3.40 Å, and one O atom has moved 0.8 Å away from the defect's site.", "With self-interaction taken out, the study in r²SCAN traps an electron 0.69 eV from the conduction-band bottom, at a charge of 0. Methods can differ by half an eV or more on such a carrier, even on one structure.", "At a charge of −1 the extra electrons spread widely from each of the search's usual starting structures that settled in PBEsol, whose conduction band lies too low. So four distorted starting structures were relaxed again at a k-point where that band lies 0.88 eV higher. The lowest structure that kept those electrons localised was relaxed in r²SCAN at the usual k-point, and kept them there too.", "These further numbers aren't settled. A state at a charge of 0 isn't counted, since a carrier is bound less than in r²SCAN with its self-interaction taken out. If it is counted, then by HSE06's own states, at +1, 0 and −1, (+1/0) lies 0.06 eV inside the conduction band.", "HSE06 often makes so wide a gap too narrow, by a few tenths of an eV or, in the widest, by over 2 eV, so levels may lie further from one edge or both than is given, and one just inside the true gap may be missed.", "The remaining notes are on the crystal's structure and ground state.", "The crystal's relaxation moved far from the starting structure."], "on_the_method": {"known_error": "Twenty donors' levels were 0.13 eV from measured ones on average, but the eight deeper than 0.1 eV were 0.3 off and the worst 1.2."}}, "run_times": {"this_property": ["Our DFT code, r²SCAN single point (36 atoms, 16 k-points): 11 s on 4 vCPUs (AMD EPYC).", "Our DFT code, HSE06 single point with band energies (36 atoms, 18 k-points, bands at 1 k-point): 2.1 min on 16 vCPUs (AMD EPYC).", "Our DFT code, r²SCAN single point with band energies (36 atoms, 32 k-points, bands at 4 k-points): 17 s on 4 vCPUs (AMD EPYC).", "Our DFT code, r²SCAN DFPT Γ-point phonons, permittivity and Born charges with their ground state (36 atoms, 16 k-points, further k-points of its own for the field's response): 82 s on 16 vCPUs (AMD EPYC).", "pydefect, finite-size charge corrections, 17 runs: 2 to 3 s each on 4 vCPUs, summing to 37 s.", "Its runs, timed or not, include those on the perfect crystal, and the semilocal search for the defect's structures."]}}